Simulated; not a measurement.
{"formula": "TlWSbO6", "space_group": "Ima2", "property": "electric field gradients and quadrupole couplings", "method": {"name": "r²SCAN", "program": "dft", "known_error": "In our tests on 74 crystals, 83 quadrupole couplings of various elements lay typically 10% from the measured ones, and within 25% four times in five, though small ones can be far off."}, "notes": ["The gradients are for atoms at rest. Vzz is the tensor's principal value of largest size. A coupling is the size of eQVzz/h, for the isotope's tabulated quadrupole moment Q (Stone, IAEA, INDC(NDS)-0833, 2021). A site's number counts its element's sites in the structure's order.", "Spin–orbit coupling is left out, which can move the gradients at and beside Tl, W and Sb. In our tests it moved some heavy elements' by next to nothing, and Bi's in Bi₂Se₃ by over half.", "We haven't compared a gradient at Tl and W with measurement, so the known error doesn't cover it.", "The remaining notes are on the crystal's structure and ground state.", "In a wide-gap oxide of Ti, V, Nb, Ta, Mo or W, the gap in r²SCAN is typically 0 to 15% below the measured edge of absorption, by our tests."], "values": {"sites": {"Tl": {"Vzz_1e21_V_per_m2": 5.29, "asymmetry": 0.12}, "W": {"Vzz_1e21_V_per_m2": 27.8, "asymmetry": 0.25}, "Sb": {"Vzz_1e21_V_per_m2": -4.41, "asymmetry": 0.42, "Vzz_axis": "along a", "isotope": "121Sb", "quadrupole_coupling_size_MHz": 57.8, "highest_NQR_line_MHz": 16.8}, "O1": {"Vzz_1e21_V_per_m2": 10.8, "asymmetry": 0.71, "isotope": "17O", "quadrupole_coupling_size_MHz": 6.67, "highest_NQR_line_MHz": 1.85}, "O2": {"Vzz_1e21_V_per_m2": 2.15, "asymmetry": 0.14, "isotope": "17O", "quadrupole_coupling_size_MHz": 1.33, "highest_NQR_line_MHz": 0.398}, "O3": {"Vzz_1e21_V_per_m2": 8.42, "asymmetry": 0.27, "isotope": "17O", "quadrupole_coupling_size_MHz": 5.21, "highest_NQR_line_MHz": 1.54}, "O4": {"Vzz_1e21_V_per_m2": 7.67, "asymmetry": 0.24, "isotope": "17O", "quadrupole_coupling_size_MHz": 4.75, "highest_NQR_line_MHz": 1.41}}}, "structure": {"cell": {"a": 7.205, "b": 10.137, "c": 7.501}, "sites": [["Tl", "4b", 0.25, 0.1474, 0], ["W", "4b", 0.25, 0.7382, 0.1857], ["Sb", "4a", 0, 0, 0.4045], ["O", "4b", 0.25, 0.0767, 0.397], ["O", "4b", 0.25, 0.6831, 0.4088], ["O", "8c", 0.0643, 0.6289, 0.716], ["O", "8c", 0.0637, 0.6279, 0.0922]], "relaxed_in": "r²SCAN", "starting_structure": "a calculated one from the Materials Project"}, "ground_state": {"method": "r²SCAN", "program": "dft", "energy_above_hull_meV_per_atom": 0, "magnetic_order": "none"}, "notes_on_the_results": {"notes": ["By Löwdin's projections, Sb's p orbital along the axis of Vzz holds 0.59 electrons, and the two across it 0.57 each on average. These counts move charge from anions to cations, so they compare only between sites with like neighbours, and to about 0.03 electron. In our tests an imbalance of under 0.2 electron followed the gradient poorly."]}, "run_times": {"this_property": ["r²SCAN single point with electric field gradients (18 atoms, 5×5×5 k-mesh): 36 s on 4 vCPUs (Intel Xeon).", "r²SCAN single point (18 atoms, 5×5×5 k-mesh): 51 s on 4 vCPUs (Intel Xeon).", "Together these used 5.8 vCPU-minutes."]}}